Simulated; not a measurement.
{"formula": "InP", "crystal": "InP", "space_group": "F-43m", "property": "how much a point defect lowers the lattice thermal conductivity", "of": {"defect": "Sn on In's site", "site": "4a (0, 0, 0)", "charge": 1, "unpaired_electrons": 0, "guest's_distance_from_that_site_in_r²SCAN_Å": 0.0, "masses_amu": {"Sn": 118.7, "In": 114.8}, "1e20_per_cm3_as_percent_of_the_atoms": 0.26}, "series": ["Defects on In's site in InP, at a charge of +1, as scatterers of heat", "Sn on In's site in InP, at each charge, as a scatterer of heat", "Sn on In's site in different crystals, at a charge of +1, as a scatterer of heat"], "method": {"programs": "VASP 6.6.1 for the forces, phono3py 4.13 for three-phonon scattering and the Boltzmann equation, FourPhonon 1.3 for four-phonon scattering, and our own scripts for the sum over the three lowest branches, isotope scattering (by Tamura's formula), relaxations, force constants and T-matrix", "steps": ["The defect's spin and starting structure were taken from a separate search of ours in VASP, among several structures. By that search's energies in r²SCAN+rVV10, set against HSE06's band edges, this is its stable charge for Fermi levels from 0 to 1.41 eV above the valence-band top, in a gap of 1.42 eV.", "It was relaxed in r²SCAN in supercells of 64 and 216 sites, and from r²SCAN's structure in HSE06 and in PBEsol in 64, each at that method's own lattice constants, in a uniform background charge. Since one k-point can distort a defect in the small supercell, r²SCAN relaxed it there with 4 symmetric ones, and the force that one alone then leaves was taken out of the other two methods' relaxations. Its distances and stretching constants are given for the large supercell in r²SCAN, and for the small one in the other two.", "In each of those, force constants were calculated for the guest and its first neighbours, and for any far-moved or spin-bearing atoms and their neighbours, by moves of ±0.02 Å, with symmetry used for equivalent atoms. In r²SCAN's small supercell that was done for the nearest 17 atoms, out to about the second neighbours, and every method takes the outer ones' part from there. HSE06 and PBEsol take the change from the small supercell to the large one from r²SCAN. Further out, to about 12 Å, the change in the force constants comes from the defect's strain and the pure crystal's third-order constants.", "Each phonon's rate of scattering is the T-matrix's, which holds to all orders for one defect in an endless crystal (after Mingo and others, 2010). It's averaged over the defect's orientations, multiplied by the concentration, and added to the phonon's other rates. A rate that is given for a frequency is a weighted mean over the phonons within about 12% of it, each scaled to it as the fourth power (or within about 20% and as the square, for the pure crystal's). So near a sharp resonance it can be far from the rate at that very frequency. Mass and bonds interfere, so their separate parts don't add up to the whole. A resonance here is a frequency at which one scattering channel's phase shift rises through an odd multiple of π/2, where that channel scatters as strongly as it can. It may be sharp or very broad, and is counted only if the shift goes on by at least 0.1π before it falls back. The shifts are found with the crystal's spectrum smoothed over about 0.2% of its highest frequency, so a resonance that needs a sharper feature of that spectrum, such as a flat band's edge, isn't counted. In 200 tests on coarser grids of frequencies and wavevectors, 96% gave the same result within 3%. In the others the lowest resonance moved by up to 60%, or was found on only one grid.", "The pure crystal was relaxed in each method, at 0 K and with no thermal expansion. HSE06's was relaxed in r²SCAN with the hybrid's change in the forces and stress added, as found in a supercell of 64 atoms.", "Its harmonic force constants come from moving each atom by ±0.02 Å, in r²SCAN in a supercell of 216 atoms. HSE06's and PBEsol's are those, plus the method's own difference from r²SCAN in 64 atoms. Each supercell has one k-point, away from Γ, and a cutoff of 420 eV. The host's In has its d shell in the PAW core. The dipoles' long-range part has VASP's Born charges in PBEsol, and the electronic permittivity in r²SCAN from our DFT code. It's multiplied by 1.01 in HSE06 and 0.87 in PBEsol, as fitted to their distant force constants.", "Its third- and fourth-order constants were fitted to the forces in small, randomly shaken supercells, in r²SCAN and in PBEsol. HSE06 has no fit of its own. It takes r²SCAN's, with the third order multiplied by 1.04, the ratio of the two methods' cubic forces in one shaken supercell.", "The conductivity is the lattice's alone, with three-phonon, four-phonon and natural isotope scattering, and is a mean over directions unless one is named. Relaxation times were summed over a mesh of 29,791 wavevectors, except in the three lowest branches, which our own script summed over 6,000 distinct ones that crowd towards Γ. There the three- and four-phonon rates are interpolated, with the three-phonon ones near Γ calculated on meshes two and four times as fine. For longer waves than were calculated, both are taken to fall as the square of the frequency. What the full solution of the Boltzmann equation adds to the relaxation times' result was taken from a mesh of 9,261 wavevectors, and the tunnelling between branches was added."], "known_error": "This method missed our pass mark against measurements at 300 K. For 11 impurities that give few free carriers, r²SCAN's added thermal resistivity is typically off by a factor of 1.6, either way, where the mark was 1.5. The worst three are off by 2.5 to 3, and the conductivity itself typically by 22%. Of 21 pairs of their samples that differ clearly, 15 are in the right order. A twelfth impurity gave no result. It's much worse for dopants that give free carriers. For five in Si, 3C-SiC and GaN, the measured added resistivity is typically four times r²SCAN's, and can be far more, probably because the carriers' own scattering is left out. So these values aren't those of a crystal with that many free carriers. The change in the force constants is cut off beyond the nearest atoms, in every method alike. Against r²SCAN's own forces for a frozen sound wave, on ten dopants, that put the bonds' part of the scattering off by about 10% in the middle of the acoustic band, and by a typical factor of 1.5 (2.7 at worst) at the lowest frequencies tested, either way. Against published calculations of 12 defects, r²SCAN's added resistivity is within 40% for nine. For three shallow dopants it's about two to four times smaller than theirs, which we haven't explained."}, "results": {"r²SCAN": {"mean_conductivity_at_300_K_without_free_carriers_W_per_m_K": {"pure": 63.4, "1e17 per cm³": 63.4, "1e18 per cm³": 63.3, "1e19 per cm³": 61.9, "1e20 per cm³": 52.2, "1e21 per cm³": 29.6}, "defects_per_cm3_that_lower_it_by": {"a tenth": 4.8e+19, "half": 8e+20}, "with_1e20_defects_per_cm3": {"fall_at_300_K_percent": 18, "added_thermal_resistivity_at_300_K_m_K_per_kW": 3.4, "conductivity_at_300_K_with_part_of_the_scattering_W_per_m_K": {"the change of mass alone": 63.1, "the change of the bonds alone": 51.4}, "other_conductivities_W_per_m_K": {"at 200 K": {"pure": 114, "with_defects": 83.4}, "at 400 K": {"pure": 41.8, "with_defects": 36.7}, "at 600 K": {"pure": 23.1, "with_defects": 21.5}, "with boundaries that limit free paths to 20 nm, at 300 K": {"pure": 5.05, "with_defects": 4.67}, "with boundaries that limit free paths to 100 nm, at 300 K": {"pure": 14.2, "with_defects": 12.4}, "with boundaries that limit free paths to 1000 nm, at 300 K": {"pure": 36.9, "with_defects": 30.7}}, "below_which_half_of_the_heat_is_carried_by_relaxation_times_at_300_K": {"frequency_THz": {"pure": 1.5}, "free_path_nm": {"pure": 620}}, "mean_scattering_rates_of_phonons_at_300_K_per_ns": {"0.5 THz": {"by_the_defects": 0.0037, "by_their_mass_alone": 6.1e-05, "by_their_bonds_alone": 0.0037, "in_the_pure_crystal": 1.2}, "1 THz": {"by_the_defects": 0.074, "by_their_mass_alone": 0.0014, "by_their_bonds_alone": 0.078, "in_the_pure_crystal": 5.0}, "1.5 THz": {"by_the_defects": 1.2, "by_their_mass_alone": 0.018, "by_their_bonds_alone": 1.3, "in_the_pure_crystal": 5.9}, "2 THz": {"by_the_defects": 13, "by_their_mass_alone": 0.14, "by_their_bonds_alone": 14, "in_the_pure_crystal": 20}}}, "lowest_resonance": "none up to 3.2 THz, below which over 90% of the pure crystal's heat is carried", "the_guest's_neighbours": [{"to": "4 P", "distance_Å": 2.54, "stretching_constant_eV_per_Å2": 5.9}], "In's_neighbours_in_the_pure_crystal": [{"to": "4 P", "distance_Å": 2.58, "stretching_constant_eV_per_Å2": 5.6}], "principal_stiffnesses_against_moving_that_atom_alone_eV_per_Å2": {"Sn": [10.8, 10.8, 10.8], "In in the pure crystal": [9.1, 9.1, 9.1]}}, "HSE06": {"mean_conductivity_at_300_K_without_free_carriers_W_per_m_K": {"pure": 70.2, "1e17 per cm³": 70.1, "1e18 per cm³": 70.0, "1e19 per cm³": 68.6, "1e20 per cm³": 58.8, "1e21 per cm³": 33.6}, "defects_per_cm3_that_lower_it_by": {"a tenth": 5.4e+19, "half": 8.8e+20}, "with_1e20_defects_per_cm3": {"fall_at_300_K_percent": 16, "added_thermal_resistivity_at_300_K_m_K_per_kW": 2.8, "conductivity_at_300_K_with_part_of_the_scattering_W_per_m_K": {"the change of mass alone": 69.8, "the change of the bonds alone": 57.9}, "other_conductivities_W_per_m_K": {"at 200 K": {"pure": 124, "with_defects": 93.7}, "at 400 K": {"pure": 46.4, "with_defects": 41.1}, "at 600 K": {"pure": 26.5, "with_defects": 24.7}, "with boundaries that limit free paths to 20 nm, at 300 K": {"pure": 5.17, "with_defects": 4.8}, "with boundaries that limit free paths to 100 nm, at 300 K": {"pure": 14.8, "with_defects": 13.1}, "with boundaries that limit free paths to 1000 nm, at 300 K": {"pure": 39.8, "with_defects": 33.6}}, "below_which_half_of_the_heat_is_carried_by_relaxation_times_at_300_K": {"frequency_THz": {"pure": 1.6}, "free_path_nm": {"pure": 690}}, "mean_scattering_rates_of_phonons_at_300_K_per_ns": {"0.5 THz": {"by_the_defects": 0.0028, "by_their_mass_alone": 5.4e-05, "by_their_bonds_alone": 0.0028, "in_the_pure_crystal": 1.1}, "1 THz": {"by_the_defects": 0.054, "by_their_mass_alone": 0.0012, "by_their_bonds_alone": 0.057, "in_the_pure_crystal": 4.9}, "1.5 THz": {"by_the_defects": 0.73, "by_their_mass_alone": 0.013, "by_their_bonds_alone": 0.79, "in_the_pure_crystal": 4.6}, "2 THz": {"by_the_defects": 9.4, "by_their_mass_alone": 0.12, "by_their_bonds_alone": 10, "in_the_pure_crystal": 17}}}, "lowest_resonance": "none up to 3.5 THz, below which over 90% of the pure crystal's heat is carried", "the_guest's_neighbours": [{"to": "4 P", "distance_Å": 2.54, "stretching_constant_eV_per_Å2": 6.2}], "In's_neighbours_in_the_pure_crystal": [{"to": "4 P", "distance_Å": 2.56, "stretching_constant_eV_per_Å2": 5.8}], "principal_stiffnesses_against_moving_that_atom_alone_eV_per_Å2": {"Sn": [11.3, 11.3, 11.3], "In in the pure crystal": [9.4, 9.4, 9.4]}}, "PBEsol": {"mean_conductivity_at_300_K_without_free_carriers_W_per_m_K": {"pure": 52.4, "1e17 per cm³": 52.4, "1e18 per cm³": 52.3, "1e19 per cm³": 51.2, "1e20 per cm³": 43.6, "1e21 per cm³": 25.8}, "defects_per_cm3_that_lower_it_by": {"a tenth": 5e+19, "half": 9.5e+20}, "with_1e20_defects_per_cm3": {"fall_at_300_K_percent": 17, "added_thermal_resistivity_at_300_K_m_K_per_kW": 3.9, "conductivity_at_300_K_with_part_of_the_scattering_W_per_m_K": {"the change of mass alone": 52.2, "the change of the bonds alone": 43.0}, "other_conductivities_W_per_m_K": {"at 200 K": {"pure": 97.6, "with_defects": 71.9}, "at 400 K": {"pure": 34.2, "with_defects": 30.3}, "at 600 K": {"pure": 18.5, "with_defects": 17.3}, "with boundaries that limit free paths to 20 nm, at 300 K": {"pure": 4.65, "with_defects": 4.29}, "with boundaries that limit free paths to 100 nm, at 300 K": {"pure": 12.4, "with_defects": 10.8}, "with boundaries that limit free paths to 1000 nm, at 300 K": {"pure": 30.6, "with_defects": 25.7}}, "below_which_half_of_the_heat_is_carried_by_relaxation_times_at_300_K": {"frequency_THz": {"pure": 1.4}, "free_path_nm": {"pure": 630}}, "mean_scattering_rates_of_phonons_at_300_K_per_ns": {"0.5 THz": {"by_the_defects": 0.0045, "by_their_mass_alone": 7.1e-05, "by_their_bonds_alone": 0.0045, "in_the_pure_crystal": 1.5}, "1 THz": {"by_the_defects": 0.096, "by_their_mass_alone": 0.0018, "by_their_bonds_alone": 0.1, "in_the_pure_crystal": 4.5}, "1.5 THz": {"by_the_defects": 2.3, "by_their_mass_alone": 0.029, "by_their_bonds_alone": 2.4, "in_the_pure_crystal": 9.6}, "2 THz": {"by_the_defects": 18, "by_their_mass_alone": 0.14, "by_their_bonds_alone": 19, "in_the_pure_crystal": 27}}}, "lowest_resonance": "none up to 2.9 THz, below which over 90% of the pure crystal's heat is carried", "the_guest's_neighbours": [{"to": "4 P", "distance_Å": 2.54, "stretching_constant_eV_per_Å2": 5.8}], "In's_neighbours_in_the_pure_crystal": [{"to": "4 P", "distance_Å": 2.57, "stretching_constant_eV_per_Å2": 5.6}], "principal_stiffnesses_against_moving_that_atom_alone_eV_per_Å2": {"Sn": [10.4, 10.4, 10.4], "In in the pure crystal": [8.9, 8.9, 8.9]}}}, "agreement": "At 300 K, 1e20 of these defects per cm³ lower the mean conductivity by 18% in r²SCAN, 16% in HSE06 and 17% in PBEsol. So the methods roughly agree on the added resistivity, whose largest value is 1.40 times the smallest. Beside that of the In that it replaces, the guest's mean stiffness is 18% higher in r²SCAN, 21% higher in HSE06 and 17% higher in PBEsol. In every method the change of the bonds alone scatters more than that of mass. None of them has a resonance in the range that was searched.", "structure": {"host": {"cell_in_Å": {"r²SCAN": {"a": 5.947}, "HSE06": {"a": 5.922}, "PBEsol": {"a": 5.932}}, "sites_in_r²SCAN": [["In", "4a", 0.0, 0.0, 0.0], ["P", "4c", 0.25, 0.25, 0.25]], "starting_structure": "a measured one from the Crystallography Open Database"}, "the_guest's_place_in_r²SCAN_as_fractions_of_the_cell": [0.0, 0.0, 0.0], "nearby_atoms_in_r²SCAN_in_Å_from_the_guest_with_x_along_a_and_y_in_the_plane_of_a_and_b": [["Sn", 0.0, 0.0, 0.0], ["P", 1.47, 1.47, 1.47], ["P", -1.47, -1.47, 1.47], ["P", -1.47, 1.47, -1.47], ["P", 1.47, -1.47, -1.47], ["In", 2.98, 2.98, -0.03], ["In", -2.98, -2.98, -0.03], ["In", -2.98, -0.03, -2.98], ["In", 0.03, 2.98, -2.98], ["In", 2.98, -0.03, 2.98], ["In", 0.03, -2.98, 2.98], ["In", 2.98, -2.98, 0.03], ["In", -0.03, -2.98, -2.98], ["In", 2.98, 0.03, -2.98], ["In", -2.98, 2.98, 0.03], ["In", -2.98, 0.03, 2.98], ["In", -0.03, 2.98, 2.98]]}, "notes": {"on all the methods": ["These values are for this defect alone, spread at random, with no clusters or precipitates. The higher concentrations may be far more than the crystal can dissolve.", "A charged defect comes with free carriers or with other defects that balance its charge, and their own scattering is left out, as is any heat that carriers conduct. For a shallow dopant, the free carriers can scatter more than the dopant does.", "The charge's pull on the ions is included only within the supercell. In 16 tests in r²SCAN, carrying it on to 11 Å by Coulomb's law typically raised the added resistivity by about 10% (from −4 to +21%), so it's probably a little low here, unless other charges screen that pull. The rates at the lowest frequencies typically rose by half, and at most nearly threefold, while some others fell. In 56 more tests it moved the lowest resonance by over 10% in about a tenth, and at most by a factor of two.", "Spin–orbit coupling is left out.", "In r²SCAN, the added resistivity at 1e20 per cm³ changes by 1.1% without the finest mesh of wavevectors, by relaxation times, and by 3.5% if the second neighbours' own force constants come from the strain alone.", "The pure crystal's own force constants and scattering rates were calculated once beforehand, in 161 core-hours, which the runs below leave out.", "VASP prints its BRMIX warning once in a charged cell's first, rough run, since that starts from neutral atoms' density. That one is harmless."]}, "run_times": ["r²SCAN relaxation in VASP, 2 runs (64 to 216 atoms): 377 to 1,044 s each on 32 vCPUs (AMD EPYC, Intel Xeon).", "r²SCAN relaxation in VASP (64 atoms): 112 s on 16 vCPUs (AMD EPYC).", "r²SCAN force constants in VASP (64 atoms): 742 s on 16 vCPUs (AMD EPYC).", "the change in the force constants, and the supercell's stability, 4 runs: 1 to 3 s each on 4 vCPUs (AMD EPYC, Intel Xeon).", "r²SCAN force constants in VASP, 2 runs (216 atoms): 1,681 to 1,873 s each on 32 vCPUs (AMD EPYC).", "the T-matrix, and the Boltzmann equation in phono3py, 3 runs: 249 to 447 s each on 16 vCPUs (AMD EPYC, Intel Xeon).", "the scattering's phase shifts, for any resonances, 3 runs: 91 to 103 s each on 16 vCPUs (AMD EPYC).", "HSE06 relaxation in VASP (64 atoms): 372 s on 16 vCPUs (AMD EPYC).", "HSE06 force constants in VASP (64 atoms): 1,853 s on 16 vCPUs (Intel Xeon).", "PBEsol relaxation in VASP, 2 runs (64 atoms): 284 to 292 s each on 16 vCPUs (AMD EPYC).", "PBEsol force constants in VASP (64 atoms): 264 s on 16 vCPUs (AMD EPYC)."]}